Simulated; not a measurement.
{"material": "amorphous Na₃₄Al₃₁Si₂₀Mg₁₅ oxide", "nominal_atomic_percent": {"Al": 14.19, "Mg": 6.86, "Na": 15.56, "O": 54.23, "Si": 9.15}, "how_its_cells_were_made": "The learned potential PET-MAD-S 1.6 cooled 6 melts of about 101 atoms (starting temperature 3900 to 4200 K) at 85 to 92 K/ps, with its pressure corrected to DFT's, to 45% of their starting temperature, and then to 300 K in a few ps. VASP, in r²SCAN+rVV10 without spin, then relaxed each glass's atoms and volume at 0 K. Springs kept the hot anions from pairing. So fast a quench leaves more disorder than a real glass has, and the composition may really crystallise or unmix.", "cell": "Number 3 of 6. One cell's values scatter about the glass's.", "atoms_in_the_cell": {"Al": 14, "Mg": 7, "Na": 16, "O": 54, "Si": 9}, "structure": {"method": "A learned potential's quench, last relaxed in r²SCAN+rVV10 by our DFT code.", "cubic_cell_side_angstrom": 11.045, "positions_angstrom": {"Al": [[9.77, 8.73, 1.35], [0.21, 6.52, 3.17], [10.32, 1.27, 7.91], [7.93, 1.11, 6.06], [0.47, 4.97, 5.9], [3.44, 10.74, 2.88], [9.6, 9.38, 9.28], [0.56, 9.36, 3.49], [8.63, 3.92, 6.87], [9.95, 10.81, 5.54], [5.49, 0.75, 7.46], [3.3, 5.11, 7.71], [0.63, 0.58, 2.17], [7.04, 1.48, 10.02]], "Mg": [[4.38, 6.13, 4.97], [10.64, 6.96, 9.67], [4.02, 9.23, 0.19], [2.95, 7.52, 2.07], [0.2, 4.43, 8.61], [5.18, 9.91, 5.17], [7.19, 9.66, 7.66]], "Na": [[5.04, 5.81, 10.44], [9.44, 2.95, 3.81], [3.91, 8.57, 7.63], [0.66, 9.13, 7.07], [9.54, 7.49, 6.03], [4.55, 2.26, 4.65], [10.4, 1.87, 10.63], [6.4, 3.61, 1.06], [1.08, 10.12, 10.01], [5.82, 3.66, 7.14], [7.97, 10.55, 3.06], [8.79, 5.64, 1.28], [6.1, 8.17, 2.28], [1.77, 2.16, 6.88], [7.75, 6.85, 8.64], [2.29, 4.38, 0.16]], "O": [[7.85, 9.23, 9.53], [8.25, 2.78, 10.31], [7.66, 4.42, 8.24], [4.22, 0.16, 4.3], [1.67, 10.72, 3.27], [3.6, 6.6, 8.64], [10.52, 10.16, 2.22], [6.57, 6.32, 4.44], [10.67, 9.35, 4.93], [9.94, 7.26, 2.27], [6.24, 1.52, 6.04], [3.04, 7.46, 0.05], [3.49, 0.95, 1.65], [9.93, 8.06, 8.21], [1.26, 5.94, 9.8], [4.85, 7.9, 5.53], [5.38, 4.17, 3.69], [8.94, 2.19, 7.05], [8.54, 10.56, 6.6], [0.12, 6.32, 4.89], [9.7, 5.09, 9.83], [10.08, 4.81, 6.9], [6.79, 9.01, 4.33], [0.44, 2.28, 2.63], [1.78, 8.4, 8.86], [1.32, 7.89, 2.97], [7.87, 4.41, 2.85], [2.86, 3.52, 3.19], [7.18, 0.2, 0.18], [4.34, 4.53, 1.16], [7.23, 5.28, 10.69], [5.33, 10.12, 7.09], [5.55, 2.39, 10.24], [3.92, 4.12, 9.03], [7.56, 4.08, 5.45], [3.67, 6.08, 3.19], [7.29, 7.78, 6.69], [1.63, 4.85, 7.22], [1.13, 0.71, 0.52], [0.2, 2.53, 8.65], [4.24, 4.86, 6.31], [4.16, 1.74, 8.03], [8.94, 0.9, 4.56], [10.35, 8.63, 10.75], [0.72, 4.93, 2.49], [3.22, 10.7, 10.36], [6.88, 0.68, 8.51], [0.12, 0.49, 6.57], [5.82, 8.8, 11.02], [3.9, 9.2, 2.17], [2.9, 2.27, 10.43], [8.06, 9.07, 1.22], [0.75, 3.58, 4.83], [10.11, 11.03, 9.14]], "Si": [[6.94, 4.72, 4.09], [4.17, 2.59, 9.44], [2.39, 7.13, 9.61], [2.76, 0.88, 0.23], [1.2, 3.58, 3.28], [4.05, 4.58, 2.7], [7.17, 9.63, 10.99], [8.2, 4.37, 9.8], [6.49, 7.76, 5.31]]}}, "density": {"method": "The volume that VASP's r²SCAN+rVV10 gave after the learned potential's quench.", "known_error": "It was 4% from the measured density (root mean square) in 45 oxide glasses and dense films.", "g_per_cm3": 2.5}, "thermal_conductivity": {"method": "Calculated by the harmonic theory of Allen and Feldman, in r²SCAN+rVV10 without spin, by our plane-wave PAW DFT code. That relaxed the cell's atoms again at its volume, to 0.003 eV/Å, and found its force constants by perturbation theory, at 500 eV and Γ. They were interpolated to 4×4×4 wavevectors, with the long-ranged forces of the Born charges. A mode's diffusivity sums its couplings to the others by the heat flux, and we gave that sum's delta function a Gaussian's standard deviation of 1.2 meV, which is four spacings of the lower half of the modes. The modes have Bose–Einstein statistics, and the structure is frozen at every temperature. Anharmonicity, the long free paths of sound waves, any electrons' heat and a film's interfaces are left out.", "known_error": "It usually reads low, and it failed its check on films. For about 55 bulk oxide glasses at room temperature, it gave a median 0.8 of the measured value, and 0.65 to 1.1 for eight in ten. About a quarter of those were measured as diffusivities, which we multiplied by our own heat capacities. For 19 oxide and nitride films the median was 0.8 too, but that range was 0.5 to 1.6, and it predicted the changes between one laboratory's films no better than assuming none. In–Zn and In–Ga–Zn oxides read 0.45 to 0.75, and no oxide of Hf or Zr could be checked. Other temperatures are nearly unchecked, and the cold values can be much lower still, as Si₃N₄'s was at 100 K.", "at_300_k_w_per_m_k": 0.908, "along_x_y_and_z_at_300_k_w_per_m_k": [0.854, 0.997, 0.872], "by_temperature_w_per_m_k": {"100 K": 0.48, "150 K": 0.658, "200 K": 0.774, "250 K": 0.852, "300 K": 0.908, "400 K": 0.979, "500 K": 1.02, "600 K": 1.05}}, "dielectric_response": {"method": "Perturbation theory in r²SCAN+rVV10 by our DFT code, on a shifted 2×2×2 mesh, with the ions' part from the harmonic modes at Γ. One soft mode can dominate that part in a cell.", "known_error": "These weren't themselves checked against measurements. In 356 oxide cells both constants were a median 2% above those of a method in VASP, whose static constant erred by about 25% against measured oxides. That one was 1.6 to 1.8 times too high for five of nine films with much La or Zr, and only 0.4 to 0.6 of the four highest measured constants, those of Nb₂O₅, SrTa₂O₆, LaLuO₃ and a bismuth borate.", "electronic_dielectric_constant": 2.37, "static_dielectric_constant": 6.53, "mean_born_charges_e": {"Al": 2.42, "Mg": 1.83, "Na": 1.06, "O": -1.66, "Si": 2.88}}, "run_times": ["r²SCAN+rVV10 relaxation, perturbation theory with a field and Allen–Feldman sums in our DFT code (100 atoms): 501 s on 16 vCPUs (AMD EPYC)."]}